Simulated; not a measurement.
{"title": "Diffusion of H through Ni₃Si, as an interstitial", "series": ["H in silicides, between the sites", "Light impurities in Ni₃Si, between the sites"], "method": "Plane-wave PAW DFT in VASP 6.6.1, in a neutral periodic cell of the ideal crystal, of fixed size, with no spin–orbit coupling. The supercells have no spin, though PBEsol tested the guest's main structures for a moment. The learned potentials PET-MAD-S 1.6 and PET-OMat-S 1.0 proposed structures and shaped the optimiser's steps, and give none of the values. r²SCAN relaxed them with quicker settings: a coarse 2×2×2 k-mesh, a smearing of 0.2 eV, a cutoff of 400 eV, and softer PAW datasets, some with fewer semicore shells. Those also gave the guest's force constants, by central differences with the host held still. Its final energies are single points at 500 eV, with the recommended or harder datasets, on a 6×6×6 mesh in the coarse mesh's density (Harris's energy), extrapolated from a smearing of 0.1 eV to none. For those each structure was given any symmetry that it had within 0.1 Å, and stretched to those datasets' lattice, which was relaxed at 800 eV. r²SCAN+rVV10, PBEsol and RPBE gave single points at those structures on the coarse mesh, stretched to each one's own lattice (for r²SCAN+rVV10 only to first order, by the pressure), and take r²SCAN's correction for the mesh and its force constants. Each relaxed its own gases and elements.", "search": "Between them the potentials found 13 forms and tried 44 paths. r²SCAN's runs on those that could matter numbered 4 for single points, 1 for relaxations and 2 for searches for saddles. Each new saddle that converged was followed down to its ends. Twenty random cases were searched again, harder and from another seed but with the same potentials. They gave no path that was over 0.02 eV (1%) lower. The guest may push out a host atom that stays near, but the crystal has no other defect. In a real film, grain boundaries are often much faster than the lattice.", "definitions": "A migration barrier is the highest saddle of the lowest path found on which the guest can travel without end in those directions, over its lowest form. Directions are on the conventional cell's three axes. The diffusivity is a lone interstitial's, from harmonic transition-state theory for each hop found, summed over the crystal's network of them. It counts only the guest's own vibrations, and leaves out the host's, tunnelling, recrossing, expansion, melting and changes of phase. The theory fails where a barrier is under a few kT, and an error of 0.1 eV is 0.75 decades at 400 °C. The activation energy and D₀ are those of the tangent to ln D against 1/kT. The permeability is the interstitials' steady flux times a film's thickness, with 1 bar of each named gas on one side and no guest on the other. It assumes a dilute solution, surfaces in equilibrium with the gases, and that no compound of the guest forms, so under a reactive gas it's only a coefficient, to be scaled down to the guest's real activity. A relaxation volume is the defect's swelling of the crystal at a fixed shape: the rise in the cell's pressure times its volume, over the bulk modulus for an even scaling of the perfect crystal. A free crystal's can differ much where the crystal is anisotropic or its atoms shift under pressure, and a small one even in sign. The strain energy is roughly what the even swelling would release, and hasn't been taken off.", "known_errors": "The main method was set against measurements of hydrogen in compounds: 1 of its activation energies was off by 22% (0.10 eV too high). That had too few cases for a verdict. Any other quantity here is unchecked. In tests, a still finer mesh moved barriers by up to 0.04 eV (3%) in eight cases, harder datasets at 600 eV by up to 0.01 eV (1%) in six, and a self-consistent density by as much in five. The fine mesh's own correction can be 0.2 eV (about 10%), so the path that the coarse one chose may not be quite the lowest. The cell's size wasn't tested. Relaxation volumes come from the coarse mesh, and were up to 12% off for five interstitials, and probably about 20% for copper's vacancy, though one doubtful test gave 50%. A hop that seemed to lie well under the highest had only one single point, which can miss its top.", "host": {"name": "Ni₃Si", "structure": "Cu₃Au type", "space_group": "Pm-3m (221)", "r²SCAN lattice constants, Å": [3.466, 3.466, 3.466], "r²SCAN bulk modulus, under a uniform stretch with no relaxation, GPa": 239, "supercell": "108 sites, about 10 Å or more from their images", "formation energy, eV per atom": {"r²SCAN": -0.44, "r²SCAN+rVV10": -0.46, "PBEsol": -0.53, "RPBE": -0.43}, "r²SCAN mean Bader charges, e": {"Ni": -0.16, "Si": 0.47}}, "values": {"migration barrier in all three dimensions, eV": {"static": {"r²SCAN": 1.37, "r²SCAN+rVV10": 1.39, "PBEsol": 1.35, "RPBE": 1.23}, "with zero-point energies": {"r²SCAN": 1.37, "r²SCAN+rVV10": 1.38, "PBEsol": 1.35, "RPBE": 1.23}}, "agreement": "r²SCAN, r²SCAN+rVV10, PBEsol and RPBE put the lowest static barrier from 1.23 to 1.39 eV, a spread of 12% of r²SCAN's value.", "diffusivity": {"log₁₀ D, with D in m²/s": {"100 °C": {"r²SCAN": -23.9, "r²SCAN+rVV10": -24.1, "PBEsol": -23.7, "RPBE": -22.0}, "400 °C": {"r²SCAN": -15.5, "r²SCAN+rVV10": -15.7, "PBEsol": -15.4, "RPBE": -14.5}, "800 °C": {"r²SCAN": -11.7, "r²SCAN+rVV10": -11.7, "PBEsol": -11.6, "RPBE": -11.0}}, "activation energy at 400 °C, eV": {"r²SCAN": 1.4, "r²SCAN+rVV10": 1.41, "PBEsol": 1.38, "RPBE": 1.25}, "log₁₀ D₀ at 400 °C, with D₀ in m²/s": {"r²SCAN": -5.1, "r²SCAN+rVV10": -5.1, "PBEsol": -5.1, "RPBE": -5.1}}, "r²SCAN's diffusivity of deuterium over that of H": {"100 °C": 0.87, "400 °C": 0.79, "800 °C": 0.74}, "log₁₀ of the permeability, in atoms m⁻¹ s⁻¹": {"under H₂": {"100 °C": {"r²SCAN": 2.6, "r²SCAN+rVV10": 2.8, "PBEsol": 5.5, "RPBE": 2.3}, "400 °C": {"r²SCAN": 10.2, "r²SCAN+rVV10": 10.4, "PBEsol": 11.9, "RPBE": 10.1}, "800 °C": {"r²SCAN": 13.8, "r²SCAN+rVV10": 13.9, "PBEsol": 14.8, "RPBE": 13.7}}}}, "the lowest form, in r²SCAN": {"form": "The guest lies 1.73 Å from the nearest site, which is one of Ni.", "guest's nearest atoms' distances, Å": {"Ni": [1.76, 1.76, 1.76, 1.76, 1.76, 1.76]}, "guest's Bader charge, e": -0.21, "guest's Bader volume, Å³": 2.4, "quanta of the guest's vibrations, meV": [126, 126, 126], "relaxation volume, Å³": 2.3, "strain energy of the fixed cell, eV": 0.0, "atoms around the guest (x y z from it, Å)": "Ni 0.00 0.00 -1.76; Ni 0.00 -1.76 0.00; Ni -1.76 0.00 0.00; Ni 1.76 0.00 0.00; Ni 0.00 1.76 0.00; Ni 0.00 0.00 1.76; Si -1.75 -1.75 -1.75; Si 1.75 -1.75 -1.75; Si -1.75 1.75 -1.75; Si 1.75 1.75 -1.75; Si -1.75 -1.75 1.75; Si 1.75 -1.75 1.75; Si -1.75 1.75 1.75; Si 1.75 1.75 1.75"}, "the highest saddle for travel in all three dimensions, in r²SCAN": {"on a hop in which": "the guest moves 2.44 Å", "form": "The guest lies 1.4 Å from the nearest site, which is one of Ni.", "guest's nearest atoms' distances, Å": {"Ni": [1.52, 1.52], "Si": [1.77]}, "guest's Bader charge, e": -0.34, "guest's Bader volume, Å³": 3.0, "quanta of the guest's vibrations across the path, meV": [153, 216], "relaxation volume, Å³": 3.6, "strain energy of the fixed cell, eV": 0.01, "atoms around the guest (x y z from it, Å)": "Ni 1.40 -0.48 -0.35; Ni -0.48 1.40 -0.35; Si -0.51 -0.51 1.61; Si -0.46 -0.46 -2.11; Ni -2.17 -0.44 -0.31; Ni -0.44 -2.17 -0.31; Ni 1.27 1.27 1.41; Ni 1.29 1.29 -2.05; Ni -2.17 1.28 1.43; Ni 1.28 -2.17 1.43; Ni -2.20 1.28 -2.05; Ni 1.28 -2.20 -2.05; Ni 3.03 1.31 -0.31; Ni 1.31 3.03 -0.31; Si 3.03 -0.45 1.43; Si -0.45 3.03 1.43; Ni -2.18 -2.18 1.43; Ni 1.29 -0.45 3.17; Ni -0.45 1.29 3.17"}, "path": {"about": "These hops can be repeated without end, with any steps between forms that differ by under 0.35 Å, which are taken to have no barrier and aren't listed. Energies here are r²SCAN's with the quicker settings, which can be 0.1 eV or more off, over form A, which is the lowest. A form with no energy wasn't fully relaxed in DFT, and its shape may be a learned potential's.", "forms": {"A": {"energy, eV": 0.0, "form": "The guest lies 1.73 Å from the nearest site, which is one of Ni.", "guest's nearest atoms' distances, Å": {"Ni": [1.76, 1.76, 1.76, 1.76, 1.76, 1.76]}}, "B": {"energy, eV": null, "form": "The guest lies 1.72 Å from the nearest site, which is one of Ni.", "guest's nearest atoms' distances, Å": {"Ni": [1.74, 1.74, 1.75, 1.76], "Si": [1.88, 1.88]}}}, "hops": [{"from": "A", "to": "B", "in which": "the guest moves 2.44 Å", "top, eV": 1.36}, {"from": "B", "to": "A", "in which": "the guest moves 2.44 Å", "top, eV": 1.36}]}, "run_times": ["a perfect crystal, relaxed in r²SCAN in VASP, 4 runs (1 to 4 atoms): 64 to 166 s each on 32 vCPUs (AMD EPYC, Intel Xeon).", "a perfect crystal, relaxed in PBEsol in VASP, 3 runs (1 to 4 atoms): 35 to 103 s each on 32 vCPUs (AMD EPYC, Intel Xeon).", "a perfect crystal, relaxed in RPBE in VASP, 3 runs (1 to 4 atoms): 33 to 78 s each on 32 vCPUs (AMD EPYC, Intel Xeon).", "a perfect crystal, relaxed in r²SCAN+rVV10 in VASP, 3 runs (1 to 4 atoms): 77 to 178 s each on 32 vCPUs (AMD EPYC, Intel Xeon).", "a reference gas, relaxed in r²SCAN in VASP, with its vibrations (2 atoms): 197 s on 16 vCPUs (AMD EPYC).", "a reference gas, relaxed in PBEsol in VASP, with its vibrations (2 atoms): 195 s on 16 vCPUs (AMD EPYC).", "a reference gas, relaxed in RPBE in VASP, with its vibrations (2 atoms): 90 s on 16 vCPUs (AMD EPYC).", "a reference gas, relaxed in r²SCAN+rVV10 in VASP, with its vibrations (2 atoms): 550 s on 16 vCPUs (AMD EPYC).", "single points in r²SCAN and r²SCAN+rVV10 in VASP, with Bader charges by critic2, and r²SCAN's levels on the fine mesh, 3 runs (108 to 109 atoms): 1,726 to 3,112 s each on 32 vCPUs (AMD EPYC).", "a PBEsol single point in VASP, on the coarse mesh, 3 runs (108 to 109 atoms): 494 to 871 s each on 16 vCPUs (AMD EPYC, Intel Xeon).", "a RPBE single point in VASP, on the coarse mesh, 3 runs (108 to 109 atoms): 456 to 704 s each on 16 vCPUs (Intel Xeon).", "a search for forms and paths with the learned potential PET-MAD-S 1.6, which only proposes structures (109 atoms): 655 s on 8 vCPUs (AMD EPYC).", "a search for forms and paths with the learned potential PET-OMat-S 1.0, which only proposes structures (109 atoms): 705 s on 8 vCPUs (AMD EPYC).", "the choice of the next runs, with any further paths from the learned potential PET-MAD-S 1.6, 4 runs: 2 to 3 s each on 4 vCPUs (AMD EPYC).", "a r²SCAN single point in VASP, to screen a proposed structure, 4 runs (109 atoms): 458 to 913 s each on 16 vCPUs (AMD EPYC).", "a r²SCAN relaxation in VASP, with the guest's force constants (109 atoms): 1,688 s on 32 vCPUs (AMD EPYC).", "a r²SCAN search for a saddle in VASP, with the guest's force constants and a descent to its ends, 2 runs (109 atoms): 3,619 to 3,863 s each on 32 vCPUs (Intel Xeon).", "PBEsol single points in VASP, with and without spin, 2 runs (109 atoms): 1,184 to 2,468 s each on 16 vCPUs (AMD EPYC, Intel Xeon)."]}